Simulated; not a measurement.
{"formula": "ScPd5Te", "space_group": "P4/mmm", "property": "orbital make-up of the electronic states", "method": {"name": "r²SCAN, with Löwdin's projections of the states", "program": "our DFT code", "known_error": "In our tests on 61 crystals, our DFT code and VASP agreed within 0.05 eV on a centre and 1 point on a share nine times in ten, but another choice of orbitals often changes a share by 10 to 60% of itself, and typically moves a centre by 0.1 eV, or by 0.3 for an early metal's d and 0.7 for a metal's p."}, "notes": ["Our DFT code projects the states on free atoms' orbitals, made orthogonal by Löwdin's method, and our own script averages over energy, so counts and shares are approximate.", "A shell's centre is the mean energy of the middle 80% of its filled states, over all its element's atoms, and its marks are the means around their 10% and 90% points. Its count includes its share of the bonds, so a formally empty shell has one too.", "Energies are from the Fermi level, and states are counted down to −12 eV, or −17 for Sc 3d, Te 5s and Te 5p. A shell may have gaps between its marks, so its centre is a mean and needn't be a level. Weight in a distant band can pull a mark far out, and the centre too.", "Densities of states are of both spins, and are converged to about 5%, except beside narrow peaks and in dips. Those at the Fermi level are averaged over about 0.1 eV, so beside a steep edge they take in its tail.", "The rest of the states lies in shells that aren't named, such as most elements' outer s, or in no orbital, as between the atoms. Most metals' empty p shells aren't projected on, so their neighbours' counts and shares take in part of that weight.", "The d shell of Sc is wide enough to take in part of the neighbours' states, so its weight in the filled states and at the Fermi level can be too high.", "These states are calculated without spin–orbit coupling, which would split Te 5p."], "structure": {"cell": {"a": 4.068, "c": 7.378}, "sites": [["Sc", "1a", 0, 0, 0], ["Pd", "1c", 0.5, 0.5, 0], ["Pd", "4i", 0, 0.5, 0.2601], ["Te", "1d", 0.5, 0.5, 0.5]], "relaxed_in": "r²SCAN", "starting_structure": "a calculated one from the Alexandria database"}, "values": {"filled_shells": {"Sc 3d": {"electrons_per_atom": 1.6, "centre_eV": -3.08, "lower_mark_eV": -4.8, "upper_mark_eV": -1.0}, "Pd 4d": {"electrons_per_atom": 9.3, "centre_eV": -3.27, "lower_mark_eV": -5.0, "upper_mark_eV": -1.7}, "Te 5s": {"electrons_per_atom": 1.7, "centre_eV": -12.92, "lower_mark_eV": -13.5, "upper_mark_eV": -6.3}, "Te 5p": {"electrons_per_atom": 4.1, "centre_eV": -4.93, "lower_mark_eV": -6.7, "upper_mark_eV": -1.1}}, "states_at_the_fermi_level_per_eV_per_atom": 0.47, "mean_states_per_eV_per_atom_in_ranges_from_the_fermi_level": {"−1.5 to 0 eV": 0.47, "−0.3 to 0 eV": 0.31, "0 to 0.3 eV": 0.4, "0 to 1.5 eV": 0.49}, "shares_at_the_fermi_level_percent": {"Pd 4d": 47, "Te 5p": 19, "Sc 3d": 11, "Te 5s": 5, "the rest": 18}, "states_at_the_fermi_level_per_eV_per_atom_of_its_element": {"Sc 3d": 0.37, "Pd 4d": 0.31, "Te 5s": 0.15, "Te 5p": 0.63}}, "ground_state": {"method": "r²SCAN", "program": "our DFT code", "energy_above_hull_meV_per_atom": 17, "magnetic_order": "none"}, "notes_on_the_results": {"notes": ["Within 1.5 eV of the Fermi level the density of states, per eV and atom and averaged over about 0.1 eV, is highest (1.08) at −1.45 eV. Within 1.5 eV of the Fermi level it is lowest (0.23) at −0.75 eV."]}, "run_times": {"this_property": ["Our DFT code, r²SCAN single point with density of states (7 atoms, 405 k-points, 2,304-point k-mesh for the density of states): 33 s on 4 vCPUs (AMD EPYC)."]}}